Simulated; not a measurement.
{"material": "Cmcm CaAg(001) on Cmcm YGe₃(021)", "family": "joints between two conductors", "design": {"substrate": "YGe3", "film": "CaAg", "fit": 1}, "method": "One abrupt interface between two stoichiometric slabs in vacuum, at 0 K, with the film strained to the substrate. Indices are on the axes of each space group's standard setting. Each crystal was relaxed beforehand in r²SCAN+rVV10 in VASP. The learned potential PET-MAD ranked its faces and endings, and with D3 chose the arrangement, and but for magnetic metals and some other magnets set the film's thinning and inner displacements and each slab's far face, which DFT holds as they are. r²SCAN+rVV10 in our DFT code (PAW, 480 eV, dipole correction) relaxed up to 6 Å on each side of the interface, and the same atoms of each slab alone, for up to three pairs of endings. The values are those of the pair with the highest work of separation less the cost of its two cuts, which is the potential's less what the bare slabs gain in DFT.", "check_against_measurements": {"summary": "The works were compared with published values for 30 pairs. The 6 pairs of solid elements, whose values rest on estimated surface energies, were 0.27 J/m² off (root mean square), but the 24 of a metal on a carbide, nitride or boride, mostly measured as liquid drops and then raised by 28% (the median by which the solid metals' calculated surface energies exceed their liquids' measured surface tensions), were 1.3 J/m² too high on average, and their differences hardly beat predicting none (1.15 against 1.26 J/m²). The work functions of 41 faces, nearly all of elements, were 0.31 eV off, and 0.11 eV too low on average. Works between other compounds, and the distance, are unchecked. About a fifth of the library was added after this comparison: most of its magnets, ordered alloys and semimetals, every crystal of over 24 atoms, and those with Pr, Nd or a noble gas.", "properties": {"work of separation": {"bar": "missed, with an error in a change of 1.18 J/m², against a bar of 0.45 and 1.44 for predicting no change", "least_change_taken_as_resolved": "1.45 J/m²"}, "contact potential": {"bar": "missed, with an error in a change of 0.41 eV, against a bar of 0.30 and 0.82 for predicting no change", "least_change_taken_as_resolved": "0.45 eV"}}}, "warnings": ["Nothing tests how far the two crystals would react in time, or whether this interface could be grown. Other faces, endings or oxygen contents can give very different values."], "substrate": {"formula": "YGe3", "space_group": "Cmcm", "lattice_lengths_A": [3.998, 21.045, 3.886], "face": "(021)", "cells_in_the_ending": 1, "outer_planes_before_relaxing": "Ge₂, YGe at 0.9 Å, YGe at 1.7 Å, Ge₂ at 2.6 Å", "on_the_relaxed_bare_face": "each element's outermost atom lies at a depth of 0.0 Å for Ge and 0.9 Å for Y", "bare_work_function_eV": 4.52}, "film": {"formula": "CaAg", "space_group": "Cmcm", "lattice_lengths_A": [3.979, 11.276, 4.695], "face": "(001)", "cells_in_the_ending": 1, "outer_planes_before_relaxing": "CaAg, CaAg at 2.3 Å", "on_the_relaxed_bare_face": "each element's outermost atom lies at a depth of 0.0 Å for Ca and 0.0 Å for Ag", "note": "The lattice lengths are the unstrained crystal's, and the bare levels the strained film's.", "bare_work_function_eV": 3.21}, "fit": "4 cells of CaAg(001) on 2 of YGe₃(021), with [100] along [100], in 89.7 Å² and 104 atoms; the film is strained by +0.5% and −0.5% in the plane and −0.2% along its normal", "values": {"work_of_separation_J_per_m2": 1.83, "shortest_distance_across_A": 2.68, "contact_potential_eV": -1.31}, "standard_errors": {}, "definitions": {"work_of_separation_J_per_m2": "The energy to part the interface into two relaxed slabs, with the film still strained.", "shortest_distance_across_A": "The shortest distance between an atom of the substrate and one of the film.", "contact_potential_eV": "The film's work function less the substrate's, on the bare faces that join."}, "search": ["the learned potential PET-MAD, with D3's dispersion, relaxed 32 placings, and has a work of separation of 1.87 J/m² for this one", "YGe₃ ends, before relaxing and in one cell of its face, in Ge₂, YGe at 0.9 Å, YGe at 1.7 Å, Ge₂ at 2.6 Å", "CaAg ends, before relaxing and in one cell of its face, in CaAg, CaAg at 2.3 Å"], "other_endings": [], "bonding": "shortest distance across 2.68 Å (Ag–Ge, the film's atom first); contacts within 1.17 times their covalent radii and 0.7 Å of both atoms' shortest: Ag–Ge 11.1 per nm² at 2.68–2.98 Å, Ca–Ge 15.6 per nm² at 2.84–3.31 Å, Ag–Y 6.7 per nm² at 3.24–3.44 Å", "structure": {"cell_A": [[3.998, 0.0, 0.0], [0.0, 22.435, 0.0], [0.0, 0.0, 38.4]], "symbols": "Ge Ge Ge Y Y Ge Ge Ge Ge Ge Ge Y Y Ge Ge Ge Ge Ge Ge Y Y Ge Ge Ge Ge Ge Ge Y Y Ge Ge Ge Ge Ge Ge Y Y Ge Ge Ge Ge Ge Ge Y Y Ge Ge Ge Ge Ge Ge Y Y Ge Ge Ge Ge Ge Ge Y Y Ge Ge Ge Ca Ag Ca Ag Ca Ag Ca Ag Ca Ag Ca Ag Ca Ag Ca Ag Ca Ag Ca Ag Ca Ag Ca Ag Ca Ag Ca Ag Ca Ag Ca Ag Ca Ag Ca Ag Ca Ag Ca Ag", "substrate_atoms": 64, "positions_from_the_learned_potential_A": [[0.0, 8.98, 7.21], [2.0, 4.11, 7.02], [0.01, 11.26, 8.0], [4.0, 6.14, 7.98], [0.0, 2.26, 8.47], [2.0, 8.15, 8.78], [2.0, 4.44, 9.46], [2.01, 10.52, 9.51], [0.01, 7.51, 10.65], [2.0, 2.28, 10.73], [3.99, 9.79, 11.6], [4.0, 4.69, 11.63], [4.0, 0.7, 12.24], [2.0, 6.79, 12.41], [2.0, 3.11, 13.13], [2.0, 9.1, 13.27], [4.0, 6.16, 14.25], [2.0, 0.93, 14.4], [0.0, 8.47, 15.11], [0.0, 3.34, 15.28], [2.02, 10.58, 15.84], [2.0, 5.47, 15.88], [1.99, 1.83, 16.8], [2.01, 7.72, 16.81], [0.07, 4.69, 18.11], [0.05, 10.82, 17.94], [0.12, 7.01, 19.01], [3.97, 1.76, 19.01], [2.11, 9.16, 19.28], [2.07, 4.0, 19.6], [1.83, 22.32, 20.39], [2.18, 6.71, 20.87], [2.0, 20.2, 7.21], [4.0, 15.32, 7.02], [2.01, 0.05, 8.0], [2.0, 17.35, 7.98], [2.0, 13.48, 8.47], [4.0, 19.37, 8.78], [0.0, 15.65, 9.46], [0.01, 21.74, 9.51], [2.0, 18.72, 10.65], [0.0, 13.5, 10.73], [2.0, 21.0, 11.6], [2.0, 15.91, 11.63], [2.0, 11.92, 12.24], [0.0, 18.0, 12.41], [4.0, 14.32, 13.13], [0.0, 20.32, 13.27], [2.0, 17.37, 14.25], [4.0, 12.15, 14.4], [2.0, 19.69, 15.11], [2.0, 14.55, 15.28], [3.98, 21.8, 15.84], [0.0, 16.69, 15.89], [0.01, 13.04, 16.8], [3.99, 18.94, 16.81], [1.93, 15.9, 18.14], [1.95, 22.06, 17.94], [1.87, 18.23, 19.07], [2.01, 12.93, 19.01], [3.88, 20.4, 19.28], [3.93, 15.12, 19.57], [0.15, 11.06, 20.39], [3.82, 17.99, 20.93], [0.97, 4.98, 31.38], [0.97, 8.13, 31.36], [2.97, 7.45, 29.13], [2.97, 4.3, 29.13], [0.97, 5.05, 26.82], [0.97, 8.21, 26.82], [2.43, 7.33, 24.09], [2.82, 4.24, 24.46], [0.2, 4.69, 21.83], [0.26, 8.47, 21.82], [0.97, 16.19, 31.38], [0.97, 19.35, 31.36], [2.97, 18.67, 29.13], [2.97, 15.51, 29.13], [0.97, 16.26, 26.82], [0.97, 19.43, 26.82], [3.53, 18.56, 24.09], [3.1, 15.47, 24.47], [1.82, 15.91, 21.76], [1.74, 19.76, 21.83], [2.97, 10.58, 31.38], [2.97, 13.74, 31.36], [0.97, 13.06, 29.13], [0.97, 9.91, 29.13], [2.97, 10.66, 26.82], [2.97, 13.82, 26.82], [0.98, 13.16, 24.6], [0.5, 9.69, 24.49], [2.28, 10.82, 22.49], [3.87, 13.41, 21.69], [2.97, 21.8, 31.38], [2.97, 2.52, 31.36], [0.97, 1.84, 29.13], [0.97, 21.12, 29.13], [2.97, 21.87, 26.82], [2.97, 2.6, 26.82], [0.97, 1.93, 24.62], [1.47, 20.92, 24.49], [3.7, 22.06, 22.49], [2.12, 2.23, 21.7]], "relaxed_positions_A": [[0.0, 8.98, 7.21], [2.0, 4.11, 7.02], [0.01, 11.26, 8.0], [4.0, 6.14, 7.98], [0.0, 2.26, 8.47], [2.0, 8.15, 8.78], [2.0, 4.44, 9.46], [2.01, 10.52, 9.51], [0.01, 7.51, 10.65], [2.0, 2.28, 10.73], [3.99, 9.79, 11.6], [4.0, 4.69, 11.63], [4.0, 0.7, 12.24], [2.0, 6.79, 12.41], [2.0, 3.11, 13.13], [2.0, 9.1, 13.27], [4.0, 6.16, 14.25], [2.0, 0.93, 14.4], [0.0, 8.47, 15.11], [0.0, 3.34, 15.28], [2.02, 10.57, 15.84], [2.0, 5.49, 15.9], [1.98, 1.82, 16.83], [1.99, 7.74, 16.8], [0.05, 4.7, 18.12], [0.05, 10.81, 17.93], [0.13, 6.97, 19.11], [3.97, 1.76, 19.04], [2.11, 9.15, 19.31], [2.05, 3.97, 19.61], [1.84, 22.33, 20.39], [2.16, 6.68, 20.91], [2.0, 20.2, 7.21], [4.0, 15.32, 7.02], [2.01, 0.05, 8.0], [2.0, 17.35, 7.98], [2.0, 13.48, 8.47], [4.0, 19.37, 8.78], [0.0, 15.65, 9.46], [0.01, 21.74, 9.51], [2.0, 18.72, 10.65], [0.0, 13.5, 10.73], [2.0, 21.0, 11.6], [2.0, 15.91, 11.63], [2.0, 11.92, 12.24], [0.0, 18.0, 12.41], [4.0, 14.32, 13.13], [0.0, 20.32, 13.27], [2.0, 17.37, 14.25], [4.0, 12.15, 14.4], [2.0, 19.69, 15.11], [2.0, 14.55, 15.28], [3.98, 21.78, 15.84], [-0.0, 16.7, 15.9], [0.01, 13.03, 16.83], [4.01, 18.96, 16.8], [1.95, 15.92, 18.16], [1.94, 22.04, 17.94], [1.87, 18.19, 19.21], [2.02, 12.92, 19.03], [3.88, 20.39, 19.31], [3.95, 15.08, 19.56], [0.15, 11.06, 20.39], [3.83, 17.98, 21.0], [0.97, 5.04, 31.42], [0.97, 8.19, 31.4], [2.97, 7.51, 29.17], [2.97, 4.36, 29.17], [0.97, 5.11, 26.86], [0.97, 8.27, 26.86], [2.45, 7.36, 24.13], [2.84, 4.28, 24.53], [0.19, 4.68, 21.9], [0.27, 8.52, 21.92], [0.97, 16.26, 31.42], [0.97, 19.41, 31.4], [2.97, 18.73, 29.17], [2.97, 15.58, 29.17], [0.97, 16.33, 26.86], [0.97, 19.49, 26.86], [3.52, 18.58, 24.13], [3.07, 15.51, 24.54], [1.83, 15.9, 21.81], [1.72, 19.81, 21.92], [2.97, 10.65, 31.42], [2.97, 13.8, 31.4], [0.97, 13.12, 29.17], [0.97, 9.97, 29.17], [2.97, 10.72, 26.86], [2.97, 13.88, 26.86], [0.95, 13.2, 24.62], [0.52, 9.73, 24.54], [2.29, 10.84, 22.52], [3.88, 13.4, 21.69], [2.97, 21.87, 31.42], [2.97, 2.59, 31.4], [0.97, 1.91, 29.17], [0.97, 21.19, 29.17], [2.97, 21.94, 26.86], [2.97, 2.67, 26.86], [0.98, 1.98, 24.63], [1.44, 20.96, 24.55], [3.7, 22.08, 22.52], [2.12, 2.22, 21.7]], "largest_force_eV_per_A": 0.024}, "run_times": ["structure search with the learned potential PET-MAD and D3 (104 atoms): 209 s on 16 vCPUs (AMD EPYC).", "r²SCAN+rVV10 relaxation of a slab in our DFT code, 2 runs (64 to 104 atoms): 137 to 304 s each on 16 vCPUs (AMD EPYC, Intel Xeon).", "r²SCAN+rVV10 single point of a slab in our DFT code, 2 runs (64 to 104 atoms): 67 to 395 s each on 16 vCPUs (AMD EPYC, Intel Xeon).", "r²SCAN+rVV10 relaxation of a slab in our DFT code (40 atoms): 145 s on 16 vCPUs (AMD EPYC).", "r²SCAN+rVV10 single point of a slab in our DFT code (40 atoms): 136 s on 16 vCPUs (AMD EPYC)."]}